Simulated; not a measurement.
{"formula": "SrCuSeF", "space_group": "P4/nmm", "property": "infrared spectrum", "method": {"name": "r²SCAN, from the harmonic vibrations at Γ and the Born charges", "program": "dft", "known_error": "In our tests of r²SCAN on 200 measured infrared and Raman lines of 41 crystals, half of the frequencies were within 1.6% and nine in ten within 7%, soft ones worst, but no intensity was compared with a measurement."}, "notes": ["By symmetry, the optical modes are 2A1g + 2B1g + 4Eg, seen in Raman spectra alone; and 3A2u + 3Eu, seen in infrared spectra alone.", "The lines are at their harmonic, transverse frequencies. Stability away from Γ wasn't calculated. Only some are described one by one, mostly the strongest. Intensities are areas, averaged over directions and for a mole of the formula as it's written. A relative one has the largest as 100, and is null where symmetry forbids the line. Brackets give the direction of the field that is absorbed. Only the main shares of the kinetic energy are given. A line with no motion named may still stretch bonds.", "The remaining notes are on the crystal's structure and ground state.", "r²SCAN puts Cu's and Ag's filled d levels too high, so such a compound's gap is typically 0.6 to 1.1 eV too narrow, and can close."], "caution": "Some of these results are doubtful; see the notes after them.", "values": {"infrared_active_lines": 6, "strongest_line_cm-1": 233, "its_intensity_km_per_mol": 302, "total_intensity_km_per_mol": 915, "highest_polar_longitudinal_frequency_cm-1": 381, "lines": [{"frequency_cm-1": 41, "symmetry": "Eg", "relative_intensity": null, "raman_active": true, "kinetic_energy": "Cu 69%, Se 28%"}, {"frequency_cm-1": 99, "symmetry": "A2u (∥ c)", "relative_intensity": 10, "raman_active": false, "kinetic_energy": "Sr 53%, Cu 27%, Se 16%"}, {"frequency_cm-1": 121, "symmetry": "Eu (⊥ c)", "relative_intensity": 68, "raman_active": false, "kinetic_energy": "Se 68%, Cu 16%", "motion": "stretches Cu–Se"}, {"frequency_cm-1": 139, "symmetry": "A2u (∥ c)", "relative_intensity": 25, "raman_active": false, "kinetic_energy": "Se 48%, Cu 47%", "motion": "stretches Cu–Se"}, {"frequency_cm-1": 233, "symmetry": "Eu (⊥ c)", "relative_intensity": 100, "raman_active": false, "kinetic_energy": "F 82%, Sr 18%", "motion": "stretches Sr–F"}, {"frequency_cm-1": 296, "symmetry": "A2u (∥ c)", "relative_intensity": 99, "raman_active": false, "kinetic_energy": "F 85%", "motion": "stretches Sr–F"}, {"frequency_cm-1": 305, "symmetry": "Eg", "relative_intensity": null, "raman_active": true, "kinetic_energy": "F 97%", "motion": "stretches Sr–F"}], "all_absorbing_lines_cm-1": [72, 99, 121, 139, 233, 296], "their_relative_intensities": [0, 10, 68, 25, 100, 99]}, "structure": {"origin_choice": 2, "cell": {"a": 4.051, "c": 8.842}, "sites": [["Sr", "2c", 0.25, 0.25, 0.3392], ["Cu", "2a", 0.75, 0.25, 0], ["Se", "2c", 0.25, 0.25, 0.8317], ["F", "2b", 0.75, 0.25, 0.5]], "relaxed_in": "r²SCAN", "starting_structure": "a calculated one from the Materials Project"}, "ground_state": {"method": "r²SCAN", "program": "dft", "energy_above_hull_meV_per_atom": 0, "magnetic_order": "none"}, "notes_on_the_results": {"notes": ["The second strongest line, at 296 cm⁻¹, is 99% as strong as the strongest, so a small error could make them change places.", "The Born charges, as means over directions and each element's atoms, are 2.82 for Sr, 0.83 for Cu, −1.98 for Se and −1.66 for F."]}, "run_times": {"this_property": ["r²SCAN DFPT Γ-point phonons, permittivity and Born charges with their ground state (8 atoms, 100 k-points, 400-point k-mesh for the field's response in a reduced basis): 2.4 min on 16 vCPUs (Intel Xeon)."]}}